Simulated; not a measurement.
{"formula": "TeSe", "space_group": "I4/mmm", "property": "surface energy and work function", "of": {"face": "(1 1 0)", "termination": "TeSe, with TeSe at 2.90 Å beneath it as cut"}, "method": {"name": "r²SCAN+rVV10 on a slab", "program": "dft", "known_error": "In our r²SCAN tests, work functions were 0.2 eV too low on average and up to 0.7 (37 faces of 16 crystals), and five elements' mean surface energies within 21% of measurement; compounds' are untested."}, "notes": ["The surface stress is rough: in our test on one face of a metal, it went from 0.8 to 1.9 N/m with the mesh and the thickness.", "The cut breaks 10.6 Te–Se (2.91 Å) bonds per nm², for the two new faces together.", "The slab is bare and stoichiometric. A learned potential (PET-OMat) chose its cut and starting positions, from which r²SCAN+rVV10 relaxed it. A reconstruction may have been missed, and no other thickness was tried.", "The values leave out spin–orbit coupling."], "caution": "Some of these results are doubtful; see the notes after them.", "structure": {"cell": {"a": 4.1, "c": 12.959}, "sites": [["Te", "4e", 0, 0, 0.1166], ["Se", "4e", 0, 0, 0.3687]], "relaxed_in": "r²SCAN+rVV10", "starting_structure": "a calculated one from the Alexandria database", "slab": {"atoms": 20, "thickness_A": 14.5, "surface_cell": {"a": 5.8, "b": 7.1, "gamma": 114.1}}}, "values": {"surface_energy_J_per_m2": 0.32, "work_function_eV": 4.85, "tensile_surface_stress_averaged_over_directions_N_per_m": 0.6, "outer_atoms_move_out_from_slab_middle_A": {"Te": 0.08, "Se": -0.18}}, "ground_state": {"method": "r²SCAN+rVV10", "program": "dft", "energy_above_hull_meV_per_atom": 88, "magnetic_order": "none"}, "notes_on_the_results": {"notes": ["The atoms of so soft a crystal can stay where the learned potential left them, with forces under the limit, so the outer atoms' moves are unsure.", "The remaining notes are on the crystal's structure and ground state.", "Another structure of this formula, one from the Materials Project in space group P1, whose strongest bonds, judged by their lengths, form chains, lies 86 meV per atom below the crystal."]}, "run_times": {"this_property": ["The learned potential PET-OMat, first guess at the structure, which DFT may not use (4 atoms): 6 s on 4 vCPUs (Intel Xeon).", "The learned potential PET-OMat, screening and relaxations of candidate slabs, 3 runs (at most 112 atoms): from 21 s (1 face) to 3.5 min (13 faces) on 16 vCPUs (AMD EPYC), summing to 4.5 min.", "r²SCAN+rVV10 relaxation in a fixed cell, 4 runs (cell with vacuum): from 5 s (8 atoms, 81 k-points, 4 steps) to 64 s (24 atoms, 42 k-points, 8 steps) on 16 vCPUs (AMD EPYC), summing to 2.4 min.", "r²SCAN+rVV10 single point, 3 runs (cell with vacuum): from 27 s (20 atoms, 100 k-points) to 2.0 min (24 atoms, 80 k-points) on 16 vCPUs, summing to 3.0 min.", "r²SCAN+rVV10 single point, 4 runs: from 30 s (8 atoms, 196 k-points, cell with vacuum) to 2.4 min (4 atoms, 2,000 k-points) on 4 vCPUs (Intel Xeon), summing to 4.8 min.", "Together these used 2.9 vCPU-hours.", "These runs were for 4 cuts of its faces together."]}}